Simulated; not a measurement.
{"formula": "Sr5Sn2Bi2", "space_group": "Cmce", "property": "Mössbauer parameters", "of": {"nucleus": "119Sn"}, "method": {"name": "r²SCAN+rVV10", "program": "dft", "known_error": "In our tests its isomer shifts missed 27 measured ones by 0.12 mm/s on average, and its splittings were typically a quarter off, and too large for tin(II)."}, "notes": ["The parameters are for atoms at rest. Velocities are for the γ ray of 23.87 keV. The splitting has the sign of eQVzz, for the excited level's tabulated quadrupole moment Q of −132 mb (Stone, IAEA, INDC(NDS)-0833, 2021).", "The hyperfine field rests on the calculated magnetic order, leaves out its orbital and dipolar parts, and isn't given as a value. At Sb in Pd₂MnSb it was 15% too large (Phys. Rev. C 13, OSTI 7362589).", "The isomer shift is against CaSnO₃ or SnO₂, from the density at the nucleus by a straight line that is fitted to the measured shifts of 27 sites. How well it ranks similar crystals hasn't been tested.", "Spin–orbit coupling is left out, which can move the gradients at and beside Sn and Bi. In our tests it moved some heavy elements' by next to nothing, and Bi's in Bi₂Se₃ by over half.", "The gradients are those of the magnetic state, whose order, uneven filling of the orbitals or slight distortion can give a site a gradient or an asymmetry that the structure's symmetry forbids."], "caution": "The crystal's structure or ground state is in some doubt; see the notes after the results.", "values": {"sites": {"Sn": {"isomer_shift_mm_per_s": 2.03, "quadrupole_splitting_mm_per_s": -0.33, "Vzz_1e21_V_per_m2": 3.92, "asymmetry": 0.36, "Vzz_axis": "towards a neighbouring Sn", "contact_hyperfine_field_T": null}}}, "structure": {"cell": {"a": 17.223, "b": 8.798, "c": 8.769}, "sites": [["Sr", "4a", 0, 0, 0], ["Sr", "16g", 0.1437, 0.1731, 0.3299], ["Sn", "8f", 0, 0.1133, 0.6141], ["Bi", "8d", 0.1991, 0, 0]], "relaxed_in": "r²SCAN+rVV10", "starting_structure": "a calculated one from the Alexandria database"}, "ground_state": {"method": "r²SCAN+rVV10", "program": "dft", "energy_above_hull_meV_per_atom": 48, "magnetic_order": "antiferromagnetic"}, "notes_on_the_results": {"notes": ["At Sn the calculation gives a contact hyperfine field of size 12.6 T.", "By Löwdin's projections, Sn's valence shell holds 1.37 s and 3.04 p electrons, of which the p orbital along the axis of Vzz holds 0.90 electrons, and the two across it 1.07 each on average. These counts move charge from anions to cations, so they compare only between sites with like neighbours, and to about 0.03 electron. In our tests an imbalance of under 0.2 electron followed the gradient poorly. In a few test crystals an s electron was worth about +3.6 mm/s of shift, and a p electron −0.4.", "The remaining notes are on the crystal's structure and ground state.", "DFT often gives a metal weak moments that the real one lacks, so this one's may not be real.", "The ground state's bands, in r²SCAN+rVV10, touch or overlap only slightly, and that functional can close a real gap.", "Spin–orbit coupling takes the ground state's density of states at the Fermi level from 0.18 to 0.36 per eV per atom."]}, "run_times": {"this_property": ["r²SCAN+rVV10 single point with electric field gradients, 2 runs (36 atoms, spin-polarised): 1.7 min (48 k-points) and 3.0 min (72 k-points) on 16 vCPUs (Intel Xeon).", "r²SCAN+rVV10 single point (36 atoms, 64 k-points, spin-polarised): 4.9 min on 16 vCPUs (Intel Xeon).", "Together these used 2.6 vCPU-hours."]}}